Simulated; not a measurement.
{"formula": "AgCd2GaO4", "space_group": "I-42m", "property": "band gap", "method": {"name": "HSE06, without phonons or spin–orbit coupling, but for the values that name the coupling", "program": "dft", "known_error": "In our tests on 80 compounds of Cu or Ag, HSE06 missed the measured gap by 0.35 eV on average, and was usually too narrow."}, "notes": ["HSE06's band edges were sought on its k-mesh, at points where the ground state's bands lie at or near their edges, and where its own levels pointed to a narrower gap. So a place that symmetry doesn't fix is usually taken from those bands, and is only rough.", "The change that spin–orbit coupling makes to the gap is from HSE06 made self-consistent with it.", "Coordinates of k are in the reciprocal axes of the conventional cell.", "The remaining notes are on the crystal's structure and ground state.", "r²SCAN puts Cu's and Ag's filled d levels too high, so such a compound's gap is typically 0.8 to 1.5 eV too narrow, and can close."], "structure": {"cell": {"a": 5.18, "c": 8.836}, "sites": [["Ag", "2a", 0, 0, 0], ["Cd", "4d", 0, 0.5, 0.25], ["Ga", "2b", 0, 0, 0.5], ["O", "8i", 0.2083, 0.2083, 0.382]], "relaxed_in": "r²SCAN", "starting_structure": "a calculated one, made by putting other elements into a structure from the Materials Project or the Crystallography Open Database and relaxing it with the learned potential PET-OMat"}, "values": {"band_gap_eV": 1.09, "gap_type": "indirect", "valence_top_at": "near k = (0.57, 0, 0)", "conduction_bottom_at": "Γ", "least_direct_gap_eV": 1.26, "least_direct_gap_at": "Γ", "band_gap_with_spin_orbit_eV": 1.06, "least_direct_gap_with_spin_orbit_eV": 1.23}, "ground_state": {"method": "r²SCAN", "program": "dft", "energy_above_hull_meV_per_atom": 80, "band_gap_eV": 0.0, "magnetic_order": "none"}, "notes_on_the_results": {"notes": ["The structure was relaxed as a metal's, since r²SCAN leaves it no gap."]}, "run_times": {"this_property": ["HSE06 single point (8 atoms, 147 k-points): 11 min on 16 vCPUs (AMD EPYC).", "r²SCAN+SOC single point with band energies (8 atoms, 245 k-points, with a search for the band edges): 55 s on 16 vCPUs (AMD EPYC).", "HSE06+SOC single point (8 atoms, 147 k-points): 54 min on 16 vCPUs (AMD EPYC).", "Together these used 18 vCPU-hours."]}}